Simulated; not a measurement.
{"formula": "Tl2GaTiBr6", "space_group": "P-1", "property": "relaxed structure and formation energy", "method": {"name": "r²SCAN+U+rVV10 (U = 1.4 eV on Ti)", "program": "our DFT code", "known_error": "On oxides and halides with a U in our tests, it missed measured formation enthalpies by 0.03 eV per atom and volumes by 2% on average. Its competing phases and elements may have used any of our builds. Put on one zero, their energies agreed within 0.13 meV per atom in nine of ten, but about one magnetic run in fifty ended in another state."}, "notes": ["The values with spin–orbit coupling rest on a further run, with no atom moved and the spins started along c. All the others leave it out. In our tests on six compounds, our DFT code and VASP differed by 0.01 eV per atom on average in the coupling's effect on the formation energy.", "The hull is built from a list of measured and predicted phases of these elements, in the same method. Most of those were relaxed by a learned potential and then loosely by DFT, which in a few left the potential's cell as it was.", "The energies of the metals with a U, and of O₂, F₂ and Cl₂, each have a shift that is fitted to measured formation enthalpies.", "A label such as Br1 counts that element's sites, in the structure's order.", "Our list of phases has no other structure of this formula, so none was compared.", "Its gap is called direct or indirect in the zone of the magnetic cell, which is twice as large as the crystal's primitive cell and folds its bands.", "In our tests on five chlorides and bromides, the gap in r²SCAN with a U was up to 1.5 eV too narrow.", "r²SCAN+U+rVV10 can choose the wrong magnetic order, or give one to a crystal that really has none.", "A U can give moments to a compound with one d electron that really has none, as it does the metal SrVO₃, and VO₂, whose ions really pair.", "With a U, an order of the d orbitals can distort a crystal far more than it really does."], "caution": "Some of these results are doubtful; see the notes after them.", "structure": {"cell": {"a": 7.322, "b": 7.331, "c": 7.558, "alpha": 63.48, "beta": 64.43, "gamma": 65.01}, "sites": [["Tl", "2i", 0.2629, 0.2316, 0.2604], ["Ga", "1a", 0, 0, 0], ["Ti", "1h", 0.5, 0.5, 0.5], ["Br", "2i", 0.1759, 0.3596, 0.6883], ["Br", "2i", 0.2971, 0.8023, 0.6685], ["Br", "2i", 0.3545, 0.7507, 0.1854]], "relaxed_in": "r²SCAN+U+rVV10 (U = 1.4 eV on Ti)", "before_relaxation": {"source": "a calculated one from the Alexandria database", "space_group": "R3", "cell": {"a": 7.841, "c": 19.245}, "sites": [["Tl", "3a", 0, 0, 0], ["Tl", "3a", 0, 0, 0.4911], ["Ga", "3a", 0, 0, 0.2179], ["Ti", "3a", 0, 0, 0.7113], ["Br", "9b", 0.0294, 0.4363, 0.4528], ["Br", "9b", 0.1027, 0.7314, 0.2965]]}}, "values": {"formation_energy_eV_per_atom": -1.039, "energy_above_hull_meV_per_atom": 60, "band_gap_eV": 1.63, "gap_is_direct": false, "least_direct_gap_eV": 1.76, "density_g_per_cm3": 5.32, "volume_Å3_per_atom": 31.39, "magnetic_order": "antiferromagnetic", "kind_of_order_is_decided_in_this_method": true, "net_moment_μB_per_formula_unit": 0.0, "formation_energy_with_spin_orbit_eV_per_atom": -1.0, "band_gap_with_spin_orbit_eV": 1.62, "dimensions_of_bonding": 3, "is_polar": false, "nearest_neighbours_Å": {"Ti–Br": 2.56, "Ga–Br": 2.98, "Tl–Br": 3.29}, "neighbours": {"Tl": "8 Br at 3.29 to 4.00 Å [1 more Br at 4.27 Å]", "Ga": "6 Br (4 at 2.98 and 2 at 3.00 Å) [GaBr₆ octahedron, angles 80 to 100°]", "Ti": "6 Br (2 at 2.56, 2 at 2.61 and 2 at 2.62 Å) [TiBr₆ octahedron]", "Br1": "1 Ti at 2.56 Å, 1 Ga at 2.98 Å (Ti–Br–Ga 147°) and 2 Tl at 3.36 and 3.49 Å", "Br2": "1 Ti at 2.62 Å, 1 Ga at 3.00 Å and 2 Tl at 3.29 and 3.38 Å", "Br3": "1 Ti at 2.61 Å, 1 Ga at 2.98 Å and 3 Tl (1 at 3.31, 1 at 3.56 and 1 at 3.89 Å)"}, "lowest_mixture_of_other_formulas": [{"formula": "TlGaBr3", "space_group": "P2_1/c", "share_of_atoms": 0.5, "formation_energy_eV_per_atom": -0.938, "structure_is_from": "Alexandria"}, {"formula": "TiBr2", "space_group": "P-3m1", "share_of_atoms": 0.3, "formation_energy_eV_per_atom": -1.465, "structure_is_from": "the Materials Project"}, {"formula": "TlBr", "space_group": "Pm-3m", "share_of_atoms": 0.2, "formation_energy_eV_per_atom": -0.954, "structure_is_from": "the Materials Project"}], "energy_above_that_mixture_meV_per_atom": 60}, "notes_on_the_results": {"notes": ["DFT reaches this structure both by itself and after a learned potential has taken the relaxation's first steps. No distortion of lower symmetry was looked for, except any that an order of spins or orbitals brings, so the crystal may be unstable against one.", "The crystal's relaxation began in space group R3 with 10 atoms in the primitive cell, and didn't keep that symmetry.", "Through its 8 Br, Tl shares a face with 1 Ti, edges with 5 Tl, 4 Ga and 2 Ti, and corners with 4 Tl and 1 Ti. Through its 6 Br, Ga shares edges with 8 Tl, and corners with 6 Ti. Through its 6 Br, Ti shares faces with 2 Tl, edges with 4 Tl, and corners with 2 Tl and 6 Ga.", "The formation energy is relative to hcp Tl, α-Ga, Ti's fitted energy and solid Br₂.", "The spins lie 7.3 Å or more apart and hardly couple, so they would be paramagnetic at all but the lowest temperatures.", "Occupations of the d shells' natural orbitals, out of 1 for each spin, with U = 1.4 eV on Ti: Ti, majority 0.99, 0.31, 0.25, 0.11, 0.10 and minority 0.25, 0.23, 0.09 × 2, 0.06.", "The electrons with a U may settle in several states, and this is the lowest that a search found in this cell. The orbitals with a U have less symmetry than the starting structure, and the atoms were free to follow."]}, "run_times": {"relaxation_and_ground_state": ["The learned potential PET-MAD, first guess at the structure, which DFT may not use (10 atoms): 14 s on 4 vCPUs (AMD EPYC).", "Our DFT code, r²SCAN+U+rVV10 single point, 2 runs (10 atoms, 3×3×3 k-mesh, spin-polarised): 39 to 77 s each on 4 vCPUs (AMD EPYC).", "Our DFT code, r²SCAN+U+rVV10 search for the lowest filling of the orbitals, 5 runs (spin-polarised, light settings): from 2.9 min (10 atoms, 2×2×2 k-mesh) to 4.5 min (20 atoms, 4 k-points) on 4 vCPUs (AMD EPYC), summing to 18 min.", "Our DFT code, r²SCAN+U+rVV10 single point, 14 runs (10 atoms): from 10 s (3×3×3 k-mesh, light settings) to 43 s (24 k-points, spin-polarised, light settings) on 4 vCPUs (AMD EPYC), summing to 5.8 min.", "Our DFT code, r²SCAN+U+rVV10 single point, 16 runs (spin-polarised): from 7 s (10 atoms, 36 k-points) to 53 s (20 atoms, 12 k-points, light settings) on 16 vCPUs, summing to 5.9 min.", "Our DFT code, r²SCAN+U+rVV10 relaxation, 8 runs (spin-polarised): from 13 s (10 atoms, 3×3×3 k-mesh, 2 steps) to 2.9 min (20 atoms, 72 k-points, 2 steps) on 16 vCPUs, summing to 12 min.", "Our DFT code, r²SCAN+U+rVV10 single point with band energies, 3 runs (20 atoms, spin-polarised): from 20 s (12 k-points, bands at 13 k-points) to 52 s (72 k-points, bands at 89 k-points) on 16 vCPUs, summing to 2.0 min.", "Our DFT code, r²SCAN+U+rVV10+SOC single point with band energies (20 atoms, 12 k-points, bands at 13 k-points): 52 s on 16 vCPUs (Intel Xeon).", "Together these used 7.2 vCPU-hours."]}}